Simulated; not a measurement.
{"formula": "Nd3Cu3Sb4", "space_group": "I-43d", "property": "elastic stiffness", "method": {"name": "r²SCAN, from the stresses under strains of about 1% with the atoms relaxed, at 0 K", "program": "our DFT code", "known_error": "In our tests of r²SCAN on semiconductors and insulators without moments, the bulk modulus was typically 6% from the measured one (167 crystals), and the shear modulus 4%, mostly too high (57). The strained cells have tetrahedra with Blöchl's correction."}, "notes": ["The constants are the independent ones, in Voigt's notation.", "The first three moduli are a polycrystal's, as Hill's means of Reuss's and Voigt's bounds, and they give the sound speeds and the Debye temperature. The hydrostatic bulk modulus is a single crystal's, in the limit of zero pressure. The minimum conductivity is Cahill's estimate of what vibrations alone would carry in the same solid fully disordered, at high temperature, and isn't the crystal's.", "An elastically stable crystal can still have unstable vibrations.", "With 4f held in the core, any softening from those electrons' order or their response to a strain is left out. In our tests on 19 such crystals of trivalent lanthanides, eight of them elements, the bulk modulus was typically 4% from the measured one.", "The values leave out spin–orbit coupling.", "The remaining notes are on the crystal's structure and ground state.", "Nd is calculated as trivalent, with its 4f electrons held in the core, so their moment and levels are left out. Its PAW file is pslibrary's, regenerated with an added f projector that was set by agreement with VASP.", "The ground state's values with spin–orbit coupling are our DFT code's without it, plus the changes that VASP finds in r²SCAN, since our DFT code can't add it with our PAW files that hold 4f electrons in the core."], "caution": "The crystal's structure or ground state is in some doubt; see the notes after the results.", "values": {"bulk_modulus_GPa": 78.6, "shear_modulus_GPa": 52.8, "young_modulus_GPa": 129, "poisson_ratio": 0.23, "elastically_stable": true, "elastic_constants_GPa": {"C11": 150, "C12": 42.8, "C44": 52.3}, "density_g_per_cm3": 7.96, "hydrostatic_bulk_modulus_GPa": 78.6, "bulk_modulus_bounds_GPa": [78.6, 78.6], "shear_modulus_bounds_GPa": [52.8, 52.8], "universal_anisotropy_index": 0.0, "bulk_over_shear_modulus": 1.49, "young_moduli_along_x_y_z_GPa": [131, 131, 131], "linear_compressibilities_along_x_y_z_per_TPa": [4.24, 4.24, 4.24], "longitudinal_sound_speed_km_per_s": 4.33, "transverse_sound_speed_km_per_s": 2.58, "mean_sound_speed_km_per_s": 2.85, "debye_temperature_K": 298, "minimum_lattice_thermal_conductivity_W_per_m_K": 0.65}, "structure": {"cell": {"a": 9.748}, "sites": [["Nd", "12a", 0.375, 0, 0.25], ["Cu", "12b", 0.875, 0, 0.25], ["Sb", "16c", 0.0784, 0.0784, 0.0784]], "relaxed_in": "r²SCAN", "starting_structure": "a calculated one from the Materials Project"}, "ground_state": {"method": "r²SCAN", "program": "our DFT code", "energy_above_hull_meV_per_atom": 0, "magnetic_order_without_4f_moments": "none"}, "notes_on_the_results": {"notes": ["The remaining notes are on the crystal's structure and ground state.", "The ground state's band edges weren't searched for again with spin–orbit coupling, so its gap with that may be too wide.", "Without spin–orbit coupling, a narrow gap in r²SCAN of a compound of Sb, Te, Hg or Tl can be too wide as well as too narrow."]}, "run_times": {"this_property": ["Our DFT code, r²SCAN relaxation in a fixed cell for the elastic constants, 2 runs (20 atoms, 8×8×8 k-mesh): 58 s (3 steps) and 73 s (4 steps) on 16 vCPUs (AMD EPYC)."]}}